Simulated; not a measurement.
{"material": "amorphous Mg₀.₆Hf₀.₄O₁.₄ on monolayer MoS₂", "family": "amorphous insulators on monolayer channels", "design": {"channel": "MoS2", "host": "Mg", "guest": "Hf", "share": 0.4, "nitrogen": 0}, "what": "one periodic stack of amorphous Mg₀.₆Hf₀.₄O₁.₄ and monolayer MoS₂, with two interfaces", "formula": "Hf21Mg31Mo12H8O77S24", "method": "A stack is periodic, with one perfect trigonal prismatic sheet of 12 formula units between the two faces of a film of the insulator. The film was melted and quenched alone by the learned potential PET-MAD, with every mass set to 25 u, and four hydrogens on each face, which extra anions balance (two H₂O in an oxide). Restraints kept it within 21 Å, the anions apart, and each hydrogen on an anion near its face. That potential, with D3's dispersion, laid the sheet on the film and set the stack's height. Then r²SCAN+rVV10 relaxed its atoms for up to about eight steps at Γ, and r²SCAN at one other k-point lined up the sheet and the film's middle by the potentials at their atoms. The insulator's edges are medians over 6 cells of the glass alone, which PET-MAD quenched and r²SCAN relaxed. They are from PBE0 with 1/ε∞ of exact exchange, in one snapshot of PET-MAD's zero-point and 300 K vibrations. The sheet is cut from the 2H crystal, as r²SCAN+rVV10 relaxes that. Its edges are the free sheet's in HSE06, each moved as spin–orbit coupling moves r²SCAN's. The code is our DFT code, but for the crystal, the spin–orbit shifts and the glass's ε∞, which are VASP's.", "check_against_measurements": {"summary": "This method failed its check, against 20 barriers for holes by photoemission on MoS₂ and WS₂ of one or more layers. A change of insulator was 1.31 eV off (root mean square), where 0.5 was allowed and predicting no change gives 1.28. The values were 1.0 eV off, and the worst, one each of TiO₂ and ZnO, 2.5 eV. Three changes of channel on silica were 0.95 eV off, against 0.57. Six conduction edges by internal photoemission were from 0.4 eV too low to 1.4 eV too high. These figures are from before hydrogen was tethered to the anions in the melt. The channel's gap, which the barrier for electrons subtracts, is unchecked, as are the density, the permittivity and the bonds.", "properties": {}}, "caveats": ["The barriers rest on the dipoles of the film's faces, which the potential and the assumed amount of hydrogen set, and the standard errors leave that out. The potential feels no long-range field, and nothing keeps a film unpolarised. So a stack's barriers are for the film's middle, between faces whose own can differ by 2 eV. An insulator that is grown on a sheet may meet it quite differently, and its screening of the sheet's gap isn't included.", "A stack has a gap if r²SCAN gives it over 0.3 eV at its one k-point. The others are averaged in, and the mean is unsound if they are the majority.", "By our own rule, a cell is partly crystallised if its cations' strongest Bragg peak is over half a perfect crystal's. Glassy ones have 0.15 to 0.4 of it, and some lie between.", "The hybrid's gaps of these glasses can miss those of real films by about 2 eV either way. Silica's is 9.9 eV against a measured 8.9 (Afanas'ev and Stesmans, 2000).", "The quick quench leaves defects in some films, such as molecules of water, or silicon with under four anions."], "this_stack": {"electron_barrier_ev": 3.426, "hole_barrier_ev": 0.698, "r2scan_gap_at_one_k_point_ev": 1.542}, "mean_of_all_stacks": {"electron_barrier_ev": 3.024, "hole_barrier_ev": 1.099, "percent_with_a_gap": 100.0}, "partly_crystallised": false, "strongest_bragg_peak_of_the_cations": 0.343, "closest_pair_across_without_hydrogen": {"atoms": "S–O", "angstrom": 2.98}, "hydrogens_on_no_anion": 0, "oxygens_with_two_or_more_hydrogens": 0, "quench_ps": 15.0, "structure_from_learned_potential": {"lattice_angstrom": [[11.0, 0.0, 0.0], [-5.5, 9.526, 0.0], [0.0, 0.0, 24.79]], "sites_fractional": [["Mo", 0.1512, 0.6656, 0.0587], ["S", 0.8196, 0.3339, 0.997], ["S", 0.8206, 0.3341, 0.1219], ["Mo", 0.3183, 0.9999, 0.0597], ["S", 0.9842, 0.6664, 0.9964], ["S", 0.9859, 0.6693, 0.1213], ["Mo", 0.1519, 0.1667, 0.0583], ["S", 0.8192, 0.8335, 0.9957], ["S", 0.8189, 0.8339, 0.1212], ["Mo", 0.3197, 0.4997, 0.058], ["S", 0.986, 0.1664, 0.9957], ["S", 0.9861, 0.1666, 0.1212], ["Mo", 0.4876, 0.8332, 0.059], ["S", 0.1523, 0.4993, 0.9959], ["S", 0.1535, 0.4991, 0.1205], ["Mo", 0.4852, 0.334, 0.0591], ["S", 0.1533, 0.9999, 0.9961], ["S", 0.1505, 0.0007, 0.1215], ["Mo", 0.6528, 0.667, 0.0585], ["S", 0.3194, 0.3329, 0.9956], ["S", 0.3171, 0.3336, 0.121], ["Mo", 0.82, 0.0003, 0.0585], ["S", 0.4865, 0.6673, 0.9956], ["S", 0.486, 0.6652, 0.121], ["Mo", 0.6532, 0.167, 0.0595], ["S", 0.3204, 0.8347, 0.997], ["S", 0.3187, 0.8309, 0.1214], ["Mo", 0.8191, 0.5005, 0.0594], ["S", 0.485, 0.166, 0.9971], ["S", 0.4862, 0.1679, 0.1223], ["Mo", 0.9851, 0.8339, 0.0585], ["S", 0.6526, 0.4997, 0.9962], ["S", 0.6526, 0.5016, 0.1217], ["Mo", 0.9861, 0.3323, 0.0587], ["S", 0.653, 0.0011, 0.9962], ["S", 0.6548, 0.001, 0.1216], ["O", 0.1356, 0.793, 0.7778], ["O", 0.3317, 0.2133, 0.7105], ["O", 0.2612, 0.7586, 0.3116], ["O", 0.3123, 0.9638, 0.2332], ["O", 0.2564, 0.6102, 0.7963], ["Mg", 0.6592, 0.2662, 0.6002], ["Mg", 0.8017, 0.9268, 0.8032], ["Mg", 0.6215, 0.605, 0.7897], ["O", 0.6845, 0.6534, 0.3018], ["O", 0.84, 0.4418, 0.4704], ["Hf", 0.0112, 0.4358, 0.4197], ["O", 0.4162, 0.5134, 0.346], ["O", 0.9257, 0.6962, 0.6989], ["O", 0.5516, 0.8906, 0.735], ["O", 0.9465, 0.4026, 0.8261], ["O", 0.8405, 0.935, 0.3202], ["Mg", 0.1072, 0.7054, 0.7026], ["Mg", 0.1398, 0.1708, 0.704], ["Mg", 0.1608, 0.76, 0.2454], ["O", 0.8944, 0.4653, 0.3607], ["O", 0.294, 0.3781, 0.4652], ["O", 0.1088, 0.6428, 0.6061], ["O", 0.8539, 0.6742, 0.5064], ["O", 0.5949, 0.3773, 0.6548], ["Mg", 0.1422, 0.1326, 0.5653], ["O", 0.7798, 0.9559, 0.6695], ["Hf", 0.4231, 0.1543, 0.3833], ["O", 0.9569, 0.8157, 0.5968], ["O", 0.9297, 0.8888, 0.8416], ["Hf", 0.5958, 0.7526, 0.6902], ["Mg", 0.7067, 0.0839, 0.7166], ["O", 0.6499, 0.3059, 0.8844], ["Mg", 0.9461, 0.7817, 0.7801], ["O", 0.7271, 0.1382, 0.5597], ["O", 0.7316, 0.2759, 0.7529], ["O", 0.9378, 0.7498, 0.4004], ["Hf", 0.5588, 0.9181, 0.42], ["Mg", 0.2001, 0.4076, 0.5319], ["O", 0.4556, 0.3569, 0.2378], ["Mg", 0.9032, 0.5364, 0.2826], ["O", 0.5998, 0.1354, 0.4117], ["O", 0.7068, 0.3987, 0.2792], ["Hf", 0.8885, 0.0881, 0.3709], ["Hf", 0.264, 0.5207, 0.7204], ["Mg", 0.4572, 0.4283, 0.6243], ["Mg", 0.5674, 0.931, 0.5591], ["O", 0.8385, 0.1034, 0.7755], ["Hf", 0.0892, 0.6219, 0.8207], ["Hf", 0.9164, 0.8738, 0.6744], ["O", 0.5469, 0.879, 0.3427], ["Mg", 0.1826, 0.1759, 0.447], ["O", 0.4266, 0.5723, 0.6567], ["Mg", 0.2778, 0.7107, 0.4828], ["O", 0.4149, 0.7106, 0.4259], ["O", 0.8983, 0.2285, 0.4416], ["O", 0.4703, 0.6122, 0.7526], ["Mg", 0.4047, 0.0687, 0.5113], ["O", 0.1562, 0.6955, 0.8923], ["Hf", 0.8698, 0.1127, 0.6099], ["Hf", 0.4217, 0.9291, 0.6789], ["Mg", 0.4495, 0.9225, 0.2865], ["O", 0.1504, 0.6565, 0.4166], ["O", 0.8449, 0.4554, 0.5993], ["O", 0.7556, 0.9126, 0.5506], ["Mg", 0.3912, 0.1618, 0.2608], ["Hf", 0.7142, 0.2776, 0.3377], ["Hf", 0.947, 0.3034, 0.7576], ["O", 0.044, 0.5064, 0.7226], ["Mg", 0.4355, 0.5473, 0.4266], ["Mg", 0.2279, 0.9916, 0.7446], ["O", 0.5968, 0.4146, 0.7783], ["O", 0.0373, 0.0766, 0.6364], ["O", 0.2553, 0.9624, 0.3881], ["Mg", 0.4528, 0.7558, 0.796], ["O", 0.5355, 0.8415, 0.2396], ["Mg", 0.8854, 0.0712, 0.4942], ["O", 0.5276, 0.8281, 0.6295], ["O", 0.179, 0.4589, 0.6393], ["Hf", 0.9642, 0.5665, 0.5329], ["Mg", 0.6484, 0.8163, 0.2942], ["O", 0.0411, 0.5641, 0.2296], ["O", 0.041, 0.0286, 0.4903], ["Mg", 0.7784, 0.5506, 0.6546], ["Hf", 0.5252, 0.251, 0.7206], ["O", 0.2571, 0.0452, 0.559], ["Hf", 0.3177, 0.658, 0.6106], ["O", 0.5857, 0.5278, 0.4549], ["O", 0.567, 0.2583, 0.5287], ["Hf", 0.1226, 0.7726, 0.3651], ["O", 0.7518, 0.9583, 0.432], ["O", 0.8328, 0.1949, 0.3239], ["Mg", 0.0132, 0.845, 0.4726], ["O", 0.6012, 0.3688, 0.3761], ["O", 0.1365, 0.3204, 0.7446], ["O", 0.2966, 0.7149, 0.6938], ["Hf", 0.7536, 0.7285, 0.5607], ["O", 0.3626, 0.8784, 0.5939], ["O", 0.6139, 0.7711, 0.8392], ["Mg", 0.9962, 0.4446, 0.6435], ["Hf", 0.47, 0.3754, 0.5076], ["O", 0.8774, 0.6011, 0.8198], ["O", 0.0144, 0.2163, 0.5529], ["O", 0.7195, 0.6978, 0.6426], ["Hf", 0.1688, 0.8613, 0.591], ["O", 0.3505, 0.2399, 0.3276], ["O", 0.758, 0.7759, 0.747], ["O", 0.1262, 0.7696, 0.5127], ["O", 0.5103, 0.1213, 0.3104], ["O", 0.0082, 0.7425, 0.2944], ["O", 0.4243, 0.0449, 0.7458], ["O", 0.2164, 0.9032, 0.6719], ["O", 0.1483, 0.441, 0.3673], ["O", 0.5825, 0.1245, 0.6614], ["O", 0.089, 0.1572, 0.379], ["O", 0.0436, 0.9781, 0.7369], ["Mg", 0.3107, 0.6358, 0.3547], ["Hf", 0.5504, 0.4536, 0.3117], ["O", 0.464, 0.9307, 0.491], ["Mg", 0.2338, 0.3305, 0.3474], ["O", 0.3465, 0.6232, 0.5371], ["Mg", 0.7202, 0.2364, 0.4846], ["O", 0.0852, 0.4931, 0.5012], ["Mg", 0.8714, 0.782, 0.3292], ["Hf", 0.7499, 0.3966, 0.8187], ["O", 0.8866, 0.2427, 0.6703], ["O", 0.3182, 0.3256, 0.567], ["O", 0.3685, 0.1856, 0.4568], ["O", 0.5878, 0.5337, 0.5628], ["Mg", 0.7704, 0.5574, 0.4337], ["H", 0.0539, 0.4981, 0.2089], ["H", 0.536, 0.8293, 0.2014], ["H", 0.51, 0.3991, 0.2057], ["H", 0.3345, 0.9706, 0.1952], ["H", 0.6782, 0.2796, 0.9169], ["H", 0.9311, 0.862, 0.8782], ["H", 0.6168, 0.7718, 0.878], ["H", 0.1649, 0.646, 0.9226]]}, "structure_after_r2scan": {"lattice_angstrom": [[11.0, 0.0, 0.0], [-5.5, 9.526, 0.0], [0.0, 0.0, 24.79]], "sites_fractional": [["Mo", 0.148, 0.6596, 0.0541], ["S", 0.8164, 0.3267, 0.9913], ["S", 0.8163, 0.3269, 0.1176], ["Mo", 0.3152, 0.9932, 0.0549], ["S", 0.9815, 0.6592, 0.9909], ["S", 0.982, 0.6614, 0.1168], ["Mo", 0.149, 0.1601, 0.0537], ["S", 0.8152, 0.8264, 0.9907], ["S", 0.8158, 0.8268, 0.1169], ["Mo", 0.316, 0.4931, 0.0539], ["S", 0.9823, 0.1602, 0.9908], ["S", 0.9824, 0.1594, 0.117], ["Mo", 0.4834, 0.8271, 0.0545], ["S", 0.1485, 0.4926, 0.9914], ["S", 0.1494, 0.4928, 0.1168], ["Mo", 0.4821, 0.3268, 0.0542], ["S", 0.1499, 0.9932, 0.9909], ["S", 0.1474, 0.9932, 0.117], ["Mo", 0.6493, 0.6599, 0.054], ["S", 0.3161, 0.3267, 0.9908], ["S", 0.3147, 0.3264, 0.1168], ["Mo", 0.816, 0.9935, 0.0538], ["S", 0.4828, 0.6607, 0.991], ["S", 0.4828, 0.6591, 0.1171], ["Mo", 0.6498, 0.1606, 0.0543], ["S", 0.3168, 0.8278, 0.9922], ["S", 0.315, 0.8247, 0.1173], ["Mo", 0.8159, 0.4931, 0.0543], ["S", 0.4814, 0.1589, 0.992], ["S", 0.483, 0.1609, 0.1176], ["Mo", 0.982, 0.8265, 0.0536], ["S", 0.6494, 0.4931, 0.9911], ["S", 0.6493, 0.4936, 0.1172], ["Mo", 0.982, 0.326, 0.0543], ["S", 0.6489, 0.9938, 0.991], ["S", 0.6507, 0.9945, 0.1171], ["O", 0.1362, 0.7944, 0.779], ["O", 0.3306, 0.2107, 0.7143], ["O", 0.2641, 0.7604, 0.3125], ["O", 0.3102, 0.9652, 0.2323], ["O", 0.2588, 0.6119, 0.7994], ["Mg", 0.6603, 0.2693, 0.6021], ["Mg", 0.8046, 0.928, 0.8038], ["Mg", 0.6218, 0.6046, 0.7907], ["O", 0.6865, 0.6539, 0.3033], ["O", 0.8425, 0.4452, 0.4712], ["Hf", 0.0109, 0.4373, 0.4214], ["O", 0.4172, 0.5158, 0.3465], ["O", 0.9269, 0.6986, 0.7], ["O", 0.5541, 0.8934, 0.7363], ["O", 0.9454, 0.4015, 0.828], ["O", 0.8427, 0.9374, 0.3209], ["Mg", 0.1089, 0.7091, 0.7032], ["Mg", 0.1406, 0.1727, 0.707], ["Mg", 0.1629, 0.7637, 0.2482], ["O", 0.895, 0.4663, 0.3613], ["O", 0.2962, 0.3812, 0.4649], ["O", 0.1097, 0.6453, 0.608], ["O", 0.8568, 0.6769, 0.5079], ["O", 0.5953, 0.3801, 0.6572], ["Mg", 0.1452, 0.1369, 0.5678], ["O", 0.7818, 0.9596, 0.6712], ["Hf", 0.4272, 0.1581, 0.3854], ["O", 0.9589, 0.8183, 0.598], ["O", 0.928, 0.8853, 0.8442], ["Hf", 0.5979, 0.7552, 0.6913], ["Mg", 0.7089, 0.085, 0.7176], ["O", 0.6551, 0.3078, 0.8892], ["Mg", 0.9466, 0.7818, 0.7808], ["O", 0.7286, 0.1417, 0.5622], ["O", 0.7315, 0.2776, 0.7552], ["O", 0.9426, 0.7542, 0.4019], ["Hf", 0.5611, 0.9214, 0.4215], ["Mg", 0.2016, 0.4105, 0.5325], ["O", 0.4577, 0.3545, 0.2375], ["Mg", 0.9043, 0.5392, 0.2838], ["O", 0.6035, 0.1395, 0.4119], ["O", 0.7081, 0.3997, 0.279], ["Hf", 0.8886, 0.0902, 0.3719], ["Hf", 0.2666, 0.5236, 0.722], ["Mg", 0.4604, 0.4334, 0.6248], ["Mg", 0.5691, 0.9345, 0.5611], ["O", 0.8404, 0.1047, 0.777], ["Hf", 0.0873, 0.6194, 0.819], ["Hf", 0.9188, 0.8776, 0.676], ["O", 0.5546, 0.8882, 0.3439], ["Mg", 0.1833, 0.1772, 0.4487], ["O", 0.4278, 0.5745, 0.6583], ["Mg", 0.2803, 0.7145, 0.4842], ["O", 0.4172, 0.7143, 0.4266], ["O", 0.8996, 0.2298, 0.4424], ["O", 0.4722, 0.6149, 0.7543], ["Mg", 0.4055, 0.0714, 0.5135], ["O", 0.1519, 0.6863, 0.8933], ["Hf", 0.8722, 0.1163, 0.6116], ["Hf", 0.423, 0.9314, 0.6808], ["Mg", 0.4527, 0.9247, 0.2886], ["O", 0.153, 0.6582, 0.4172], ["O", 0.8461, 0.4577, 0.6007], ["O", 0.7591, 0.9165, 0.5528], ["Mg", 0.3876, 0.1603, 0.264], ["Hf", 0.7158, 0.2785, 0.3381], ["Hf", 0.9474, 0.304, 0.7589], ["O", 0.0448, 0.5114, 0.7268], ["Mg", 0.44, 0.5519, 0.4274], ["Mg", 0.2294, 0.9942, 0.7466], ["O", 0.596, 0.413, 0.7815], ["O", 0.0394, 0.0795, 0.6385], ["O", 0.2634, 0.9633, 0.3895], ["Mg", 0.4549, 0.7599, 0.7967], ["O", 0.537, 0.8422, 0.2403], ["Mg", 0.8878, 0.0736, 0.4958], ["O", 0.5285, 0.8306, 0.6312], ["O", 0.1796, 0.462, 0.6423], ["Hf", 0.9666, 0.5693, 0.5348], ["Mg", 0.6491, 0.8168, 0.2967], ["O", 0.0412, 0.5701, 0.2274], ["O", 0.043, 0.0307, 0.4922], ["Mg", 0.7789, 0.5535, 0.6557], ["Hf", 0.5257, 0.2518, 0.7225], ["O", 0.259, 0.0486, 0.5614], ["Hf", 0.3187, 0.6606, 0.6122], ["O", 0.5895, 0.5323, 0.4558], ["O", 0.569, 0.2619, 0.5299], ["Hf", 0.1253, 0.7758, 0.367], ["O", 0.7528, 0.9592, 0.4334], ["O", 0.8341, 0.1965, 0.3237], ["Mg", 0.0168, 0.8481, 0.4749], ["O", 0.6026, 0.3714, 0.3763], ["O", 0.1379, 0.3239, 0.747], ["O", 0.2975, 0.717, 0.6958], ["Hf", 0.7571, 0.7327, 0.5618], ["O", 0.3639, 0.8802, 0.5953], ["O", 0.615, 0.776, 0.8412], ["Mg", 0.9973, 0.4483, 0.6461], ["Hf", 0.4733, 0.3797, 0.5088], ["O", 0.8764, 0.6006, 0.8209], ["O", 0.0169, 0.2194, 0.5545], ["O", 0.7215, 0.7017, 0.6437], ["Hf", 0.1707, 0.8645, 0.5929], ["O", 0.3503, 0.2415, 0.3298], ["O", 0.7584, 0.776, 0.7485], ["O", 0.1296, 0.7725, 0.5144], ["O", 0.5103, 0.1226, 0.3107], ["O", 0.0106, 0.7458, 0.2956], ["O", 0.4262, 0.0455, 0.7487], ["O", 0.2181, 0.9069, 0.6735], ["O", 0.1456, 0.4405, 0.3677], ["O", 0.583, 0.1278, 0.6636], ["O", 0.0881, 0.1563, 0.3805], ["O", 0.0426, 0.9791, 0.7397], ["Mg", 0.3069, 0.6341, 0.3569], ["Hf", 0.551, 0.4541, 0.3127], ["O", 0.4678, 0.9358, 0.4923], ["Mg", 0.2347, 0.3321, 0.351], ["O", 0.3466, 0.625, 0.5387], ["Mg", 0.7215, 0.2402, 0.4865], ["O", 0.086, 0.4952, 0.5022], ["Mg", 0.8735, 0.7846, 0.3309], ["Hf", 0.7509, 0.3963, 0.8206], ["O", 0.8886, 0.2462, 0.6727], ["O", 0.3213, 0.3298, 0.5674], ["O", 0.3701, 0.1878, 0.458], ["O", 0.5924, 0.5368, 0.5639], ["Mg", 0.7742, 0.5629, 0.4357], ["H", 0.0627, 0.5026, 0.2128], ["H", 0.5339, 0.8259, 0.2024], ["H", 0.5255, 0.3921, 0.2086], ["H", 0.3363, 0.9746, 0.1947], ["H", 0.5557, 0.2471, 0.8933], ["H", 0.9145, 0.8416, 0.8788], ["H", 0.6194, 0.7846, 0.8799], ["H", 0.2068, 0.6508, 0.91]]}, "definitions": "The barrier for holes is the channel's valence edge less the insulator's, and that for electrons is the insulator's conduction edge less the channel's. By our own rule, the glass's valence edge passes over one filled level for every 20 anions, which in oxides usually puts it 0.2 to 0.7 eV under the highest, and with nitrogen can put it further. Its conduction edge passes over up to as many empty levels that are spread over fewer than ten atoms.", "run_times": ["r²SCAN and HSE06 on the channel in our DFT code, 2 runs (3 to 12 atoms): 8 to 30 s each on 16 vCPUs (AMD EPYC, Intel Xeon).", "melt, quench and vibrations of the glass with PET-MAD, 6 runs (113 atoms): 3,678 to 3,972 s each on 4 vCPUs (AMD EPYC).", "r²SCAN relaxation of the glass in our DFT code, 6 runs (113 atoms): 161 to 482 s each on 16 vCPUs (AMD EPYC, Intel Xeon).", "levels of the glass in our DFT code, once with HSE06 and twice with dielectric-dependent PBE0, 6 runs (113 atoms): 420 to 601 s each on 16 vCPUs (AMD EPYC).", "melt and quench of the film with PET-MAD, 16 runs (137 atoms): 1,039 to 3,076 s each on 4 vCPUs (AMD EPYC, Intel Xeon).", "relaxation of the sheet on the film with PET-MAD and D3, 16 runs (173 atoms): 224 to 671 s each on 4 vCPUs (AMD EPYC, Intel Xeon).", "r²SCAN+rVV10 relaxation of the stack in our DFT code, 16 runs (173 atoms): 75 to 170 s each on 16 vCPUs (AMD EPYC, Intel Xeon)."]}